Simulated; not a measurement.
{"formula": "SrEuAg2Sb2", "space_group": "P-3m1", "property": "Mössbauer parameters", "of": {"nucleus": "151Eu"}, "method": {"name": "r²SCAN+rVV10", "program": "dft", "known_error": "In our tests its isomer shifts missed 26 measured ones by 1.3 mm/s on average, of a range of 14."}, "notes": ["The parameters are for atoms at rest. Velocities are for the γ ray of 21.54 keV. The coupling is eQVzz, for the ground level's tabulated quadrupole moment Q of +903 mb (Stone, IAEA, INDC(NDS)-0833, 2021).", "The isomer shift is against EuF₃, from the density at the nucleus by a straight line that is fitted to the measured shifts of 26 sites. It spreads the shifts of Eu(II) about half as widely again as they are measured. For Eu(III) it has held only in oxides and a fluoride. Beside Cl and Br, r²SCAN left that ion partly divalent, and its shift 4 mm/s too low. We haven't compared this nucleus's calculated couplings with measured ones.", "Spin–orbit coupling is left out, which can move the gradients at and beside Eu and Sb. In our tests it moved some heavy elements' by next to nothing, and Bi's in Bi₂Se₃ by over half.", "The gradients are those of the magnetic state, whose order, uneven filling of the orbitals or slight distortion can give a site a gradient or an asymmetry that the structure's symmetry forbids.", "In a metal, Eu that is really trivalent or of intermediate valence can come out too nearly divalent, with a shift that is several mm/s too low.", "The remaining notes are on the crystal's structure and ground state.", "r²SCAN can make the volume of a compound of divalent Eu 5% too small."], "caution": "The crystal's structure or ground state is in some doubt; see the notes after the results.", "structure": {"cell": {"a": 4.751, "c": 8.368}, "sites": [["Sr", "1a", 0, 0, 0], ["Eu", "1b", 0, 0, 0.5], ["Ag", "2d", "1/3", "2/3", 0.2623], ["Sb", "2d", "1/3", "2/3", 0.7437]], "relaxed_in": "r²SCAN+rVV10", "starting_structure": "a calculated one from the Open Quantum Materials Database"}, "values": {"sites": {"Eu": {"isomer_shift_mm_per_s": -11.7, "quadrupole_coupling_mm_per_s": 1.47, "Vzz_1e21_V_per_m2": 1.17, "asymmetry": 0, "Vzz_axis": "along c"}}}, "ground_state": {"method": "r²SCAN+rVV10", "program": "dft", "energy_above_hull_meV_per_atom": 2, "magnetic_order": "antiferromagnetic", "kind_of_order_is_decided_in_this_method": false}, "notes_on_the_results": {"notes": ["No hyperfine field is given, since in our tests at Eu and Gd its contact part was 3 to 8 times the whole measured field.", "The remaining notes are on the crystal's structure and ground state.", "The magnetic order is undecided, since the lowest states are too close to rank with confidence.", "r²SCAN puts europium's filled 4f states too high, which often closes a gap. In that functional the crystal's electrons nearly fill whole bands, so the real one may well be a semiconductor.", "Spin–orbit coupling takes the ground state's density of states at the Fermi level from 0.09 to 0.22 per eV per atom.", "r²SCAN+rVV10 can choose the wrong magnetic order in a metal."]}, "run_times": {"this_property": ["r²SCAN+rVV10 single point with electric field gradients, 2 runs (12 atoms, spin-polarised): 21 s (324 k-points) and 45 s (784 k-points) on 16 vCPUs."]}}